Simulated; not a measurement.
{"formula": "FeRhPd2Pt2", "space_group": "Pmc2_1", "property": "relaxed structure and formation energy", "method": {"name": "r²SCAN", "program": "dft", "known_error": "On magnetic metals in our tests, it missed measured formation enthalpies by 0.08 eV per atom and volumes by 2% on average. Its competing phases and elements may have used any of our builds. Put on one zero, their energies agreed within 0.13 meV per atom in nine of ten, but about one magnetic run in fifty ended in another state."}, "notes": ["A learned potential took the relaxation's first steps, and DFT finished it. No distortion of lower symmetry was looked for, except any that an order of spins or orbitals brings, so the crystal may be unstable against one.", "The values with spin–orbit coupling rest on a further run, with no atom moved and the spins started along c. All the others leave it out.", "The hull is built from a list of measured and predicted phases of these elements, in the same method. Most of those were relaxed by a learned potential and then loosely by DFT, which in a few left the potential's cell as it was.", "In our tests the cohesive energies of 22 transition metals missed by 0.4 eV per atom on average, and a compound carries its elements' errors in proportion.", "The states at the Fermi level are averaged over about 0.1 eV.", "A label such as Pd1 counts that element's sites, in the structure's order.", "Our list of phases has no other structure of this formula, so none was compared.", "r²SCAN puts the magnetic metals Cr, Fe and Co too low in energy beside many of their compounds, so one that has been made can seem unstable, most of all where that element is among its competing phases. In our tests, the formation energies of CoSb, Co₂P, Zr₂Co, HfCo₂, FeGe, FeSi and Cr₃Si lay about 0.1 to 0.2 eV per atom above measured ones, but those of Pt's alloys with Cr or Fe (CrPt₃, FePt, FePt₃ and Fe₃Pt) lay about as far below.", "r²SCAN can give a metal moments that are too large, or that the real one lacks, and can choose the wrong order."], "structure": {"cell": {"a": 3.842, "b": 8.26, "c": 5.475}, "sites": [["Fe", "2a", 0, 0.1643, 0], ["Rh", "2b", 0.5, -0.0001, 0.2489], ["Pd", "2a", 0, 0.495, 0.9997], ["Pd", "2b", 0.5, 0.3279, 0.7513], ["Pt", "2a", 0, 0.1571, 0.4994], ["Pt", "2b", 0.5, 0.3249, 0.245]], "relaxed_in": "r²SCAN", "before_relaxation": {"source": "a calculated one from the Alexandria database", "space_group": "Pmc2_1", "cell": {"a": 3.867, "b": 8.301, "c": 5.54}, "sites": [["Fe", "2a", 0, 0.1654, 0], ["Rh", "2b", 0.5, 0.0005, 0.2473], ["Pd", "2a", 0, 0.4948, 0.9998], ["Pd", "2b", 0.5, 0.3274, 0.7515], ["Pt", "2a", 0, 0.1569, 0.4984], ["Pt", "2b", 0.5, 0.3253, 0.2451]]}}, "values": {"formation_energy_eV_per_atom": -0.176, "energy_above_hull_meV_per_atom": 11, "cohesive_energy_eV_per_atom": 5.12, "band_gap_eV": 0.0, "states_at_fermi_level_per_eV_per_atom": 0.8, "unenhanced_sommerfeld_coefficient_mJ_per_K2_per_mol_of_atoms": 1.88, "density_g_per_cm3": 14.56, "volume_Å3_per_atom": 14.48, "magnetic_order": "ferromagnetic", "kind_of_order_is_decided_in_this_method": true, "net_moment_μB_per_formula_unit": 4.94, "formation_energy_with_spin_orbit_eV_per_atom": -0.17, "band_gap_with_spin_orbit_eV": 0.0, "states_at_fermi_level_with_spin_orbit_per_eV_per_atom": 0.81, "dimensions_of_bonding": 3, "is_polar": true, "nearest_neighbours_Å": {"Fe–Pt": 2.65, "Rh–Pt": 2.69, "Pd–Pt": 2.7, "Pd–Pd": 2.73}, "neighbours": {"Fe": "5 Pt at 2.65 to 2.74 Å, 3 Pd (2 at 2.71 and 1 at 2.73 Å) and 4 Rh at 2.72 Å [cuboctahedron]", "Rh": "5 Pt at 2.69 Å, 1 Pd at 2.71 Å, 4 Fe at 2.72 Å and 2 Rh at 2.74 Å [cuboctahedron]", "Pd1": "6 Pd (2 at 2.73, 2 at 2.74 and 2 at 2.78 Å), 1 Fe at 2.73 Å and 5 Pt (2 at 2.73, 2 at 2.80 and 1 at 2.87 Å) [cuboctahedron]", "Pd2": "5 Pt at 2.70 to 2.87 Å, 1 Rh at 2.71 Å, 2 Fe at 2.71 Å and 4 Pd (2 at 2.73 and 2 at 2.78 Å) [cuboctahedron]", "Pt1": "3 Fe (1 at 2.65, 1 at 2.73 and 1 at 2.74 Å), 4 Rh at 2.69 Å, 2 Pt at 2.75 Å and 3 Pd (2 at 2.75 and 1 at 2.87 Å) [cuboctahedron]", "Pt2": "1 Rh at 2.69 Å, 2 Fe at 2.69 Å, 7 Pd at 2.70 to 2.87 Å and 2 Pt at 2.75 Å [cuboctahedron]"}, "shortest_distances_of_other_pairs_Å": {"Fe–Fe": 3.84}, "lowest_mixture_of_other_formulas": [{"formula": "FePd6Pt2", "space_group": "P4_2/mnm", "share_of_atoms": 0.5, "formation_energy_eV_per_atom": -0.135, "structure_is_by_analogy": true}, {"formula": "FeRhPt2", "space_group": "P4/mmm", "share_of_atoms": 0.444, "formation_energy_eV_per_atom": -0.27, "structure_is_from": "OQMD"}, {"formula": "Rh", "share_of_atoms": 0.056}], "energy_above_that_mixture_meV_per_atom": 11}, "notes_on_the_results": {"notes": ["The formation energy is relative to ferromagnetic bcc Fe, fcc Rh, fcc Pd (ferromagnetic in r²SCAN, unlike the real metal; the moments lower that metal by about 10 meV per Pd atom) and fcc Pt."]}, "run_times": {"relaxation_and_ground_state": ["The learned potential PET-OMat, first guess at the structure, which DFT may not use (12 atoms): 9 s on 4 vCPUs (AMD EPYC).", "r²SCAN single point, 5 runs (12 atoms): from 18 s (48 k-points, spin-polarised) to 66 s (240 k-points, spin-polarised, light settings) on 4 vCPUs (AMD EPYC), summing to 3.3 min.", "r²SCAN single point, 13 runs (spin-polarised): from 16 s (12 atoms, 288 k-points, light settings) to 61 s (24 atoms, 280 k-points) on 16 vCPUs (AMD EPYC), summing to 8.0 min.", "r²SCAN relaxation, 3 runs (spin-polarised): from 26 s (12 atoms, 210 k-points, 4 steps) to 58 s (12 atoms, 560 k-points, 3 steps) on 16 vCPUs (AMD EPYC), summing to 2.1 min.", "r²SCAN single point with band energies (12 atoms, 560 k-points, bands at 240 k-points, spin-polarised): 66 s on 16 vCPUs (AMD EPYC).", "r²SCAN single point with density of states (12 atoms, 108 k-points, 864-point k-mesh for the density of states, spin-polarised): 31 s on 16 vCPUs (AMD EPYC).", "r²SCAN+SOC single point with density of states (12 atoms, 108 k-points, 864-point k-mesh for the density of states): 2.0 min on 16 vCPUs (AMD EPYC).", "Together these used 3.9 vCPU-hours."]}}